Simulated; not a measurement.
{"formula": "Sc5Bi3", "space_group": "P6_3/mcm", "property": "magnetic moments under pressure", "method": {"name": "r²SCAN, from cells of slightly less and more volume with the shape and atoms relaxed, at 0 K", "program": "dft", "known_error": "In our tests of r²SCAN on three strongly magnetic metals, the net moment's fall with pressure was within 12% of the measured one in two of them, but three times too small in YFe₂, and in 29 crystals whose d ln m/d ln V was 1 or more, another meta-GGA found no magnetic order in half, and typically differed by a factor of two in the rest."}, "notes": ["The values leave out spin–orbit coupling.", "The remaining notes are on the crystal's structure and ground state.", "r²SCAN can give a metal moments that are too large, or that the real one lacks, and can choose the wrong order."], "caution": "The crystal's structure or ground state is in some doubt; see the notes after the results.", "values": {"log_moment_slope_with_log_volume": 1.97, "hydrostatic_bulk_modulus_GPa": 70.6}, "structure": {"cell": {"a": 8.642, "c": 6.017}, "sites": [["Sc", "4d", "1/3", "2/3", 0], ["Sc", "6g", 0.2432, 0, 0.25], ["Bi", "6g", 0.6138, 0, 0.25]], "relaxed_in": "r²SCAN", "starting_structure": "a calculated one from the Alexandria database"}, "ground_state": {"method": "r²SCAN", "program": "dft", "energy_above_hull_meV_per_atom": 23, "magnetic_order": "ferromagnetic", "kind_of_order_is_decided_in_this_method": false}, "notes_on_the_results": {"notes": ["With 2% less and more volume (steps of 0.02 in ln V), and the shape and atoms relaxed, in the same magnetic order, the pressure changes by +1.47 and −1.35 GPa, which is a bulk modulus of 70.6 GPa. Each 1% of volume changes a by 0.31% and c by 0.38%.", "The integral of the spin density's size, which is 0.22 μB per atom, changes by −3.93% when squeezed and by +3.94% when stretched, so d ln m/d ln V is 1.97. The net moment changes by −0.058 and +0.057 μB per formula unit.", "The remaining notes are on the crystal's structure and ground state.", "The crystal lies 23 meV per atom above another structure of this formula, one from the Materials Project in space group Pnma.", "The magnetic order is undecided, since the lowest states are too close to rank with confidence."]}, "run_times": {"this_property": ["r²SCAN relaxation in a fixed cell, 5 runs (16 atoms, 288 k-points, spin-polarised): from 44 s (1 step) to 1.9 min (2 steps) on 16 vCPUs (Intel Xeon), summing to 6.5 min."]}}